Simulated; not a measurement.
{"formula": "MgSe", "space_group": "I4/m", "property": "orbital make-up of the electronic states", "method": {"name": "r²SCAN+rVV10, with Löwdin's projections of the states", "program": "our DFT code", "known_error": "In our tests on 61 crystals, our DFT code and VASP agreed within 0.05 eV on a centre and 1 point on a share nine times in ten, but another choice of orbitals often changes a share by 10 to 60% of itself, and typically moves a centre by 0.1 eV, or by 0.3 for an early metal's d and 0.7 for a metal's p."}, "notes": ["Our DFT code projects the states on free atoms' orbitals, made orthogonal by Löwdin's method, and our own script averages over energy, so counts and shares are approximate.", "A shell's centre is the mean energy of the middle 80% of its filled states, over all its element's atoms, and its marks are the means around their 10% and 90% points. Its count includes its share of the bonds, so a formally empty shell has one too.", "Energies are from the valence-band top, and states are counted down to −17 eV. A shell may have gaps between its marks, so its centre is a mean and needn't be a level. Weight in a distant band can pull a mark far out, and the centre too.", "The shares of the highest filled and the lowest empty state are means over any states that are degenerate with them. Those within 0.3 eV can differ, since a flatter band nearby can outweigh that state.", "These states are calculated without spin–orbit coupling, which would split Se 4p.", "The remaining notes are on the crystal's structure and ground state.", "The gap in r²SCAN+rVV10 is typically 20 to 30% too narrow, by our tests."], "caution": "Some of these results are doubtful; see the notes after them.", "structure": {"cell": {"a": 10.734, "c": 4.245}, "sites": [["Mg", "8h", 0.1311, 0.2955, 0], ["Se", "8h", 0.1036, 0.7209, 0]], "relaxed_in": "r²SCAN+rVV10", "starting_structure": "a calculated one from the Alexandria database"}, "values": {"filled_shells": {"Se 4p": {"electrons_per_atom": 5.4, "centre_eV": -1.31, "lower_mark_eV": -3.0, "upper_mark_eV": -0.3}}, "shares_within_0.3_eV_of_the_valence_band_top_percent": {"Se 4p": 98, "the rest": 2}, "shares_within_0.3_eV_of_the_conduction_band_bottom_percent": {"Se 4p": 4, "the rest": 96}, "shares_of_the_highest_filled_state_percent": {"Se 4p": 99, "the rest": 1}, "shares_of_the_lowest_empty_state_percent": {"Se 4p": 1, "the rest": 99}}, "ground_state": {"method": "r²SCAN+rVV10", "program": "our DFT code", "energy_above_hull_meV_per_atom": 129, "magnetic_order": "none"}, "notes_on_the_results": {"notes": ["The rest of the states lies in shells that aren't named, such as most elements' outer s, or in no orbital, as between the atoms. At the conduction-band bottom it is so large that the named shells are a poor description. Most metals' empty p shells aren't projected on, so their neighbours' counts and shares take in part of that weight.", "The remaining notes are on the crystal's structure and ground state.", "The crystal lies 129 meV per atom above another structure of this formula, a measured one (COD 9008673) in space group Fm-3m."]}, "run_times": {"this_property": ["Our DFT code, r²SCAN+rVV10 single point with density of states (8 atoms, 7×7×7 k-mesh, 14×14×14 k-mesh for the density of states): 31 s on 16 vCPUs (AMD EPYC)."]}}